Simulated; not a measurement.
{"formula": "LaPd2Cu3", "space_group": "P6/mmm", "property": "orbital make-up of the electronic states", "method": {"name": "r²SCAN, with Löwdin's projections of the states", "program": "our DFT code", "known_error": "In our tests on 61 crystals, our DFT code and VASP agreed within 0.05 eV on a centre and 1 point on a share nine times in ten, but another choice of orbitals often changes a share by 10 to 60% of itself, and typically moves a centre by 0.1 eV, or by 0.3 for an early metal's d and 0.7 for a metal's p."}, "notes": ["Our DFT code projects the states on free atoms' orbitals, made orthogonal by Löwdin's method, and our own script averages over energy, so counts and shares are approximate.", "A shell's centre is the mean energy of the middle 80% of its filled states, over all its element's atoms, and its marks are the means around their 10% and 90% points. Its count includes its share of the bonds, so a formally empty shell has one too.", "Energies are from the Fermi level, and states are counted down to −12 eV, or −17 for La 5d. A shell may have gaps between its marks, so its centre is a mean and needn't be a level. Weight in a distant band can pull a mark far out, and the centre too.", "Densities of states are of both spins, and are converged to about 5%, except beside narrow peaks and in dips. Those at the Fermi level are averaged over about 0.1 eV, so beside a steep edge they take in its tail.", "The d shell of La is wide enough to take in part of the neighbours' states, so its weight in the filled states and at the Fermi level can be too high.", "The f shell of La is empty in the free atom, so its count is mixed in from other states, and its weight in the filled states and at the Fermi level depends much on the projection."], "caution": "Some of these results are doubtful; see the notes after them.", "structure": {"cell": {"a": 5.187, "c": 4.282}, "sites": [["La", "1a", 0, 0, 0], ["Pd", "2c", "1/3", "2/3", 0], ["Cu", "3g", 0.5, 0, 0.5]], "relaxed_in": "r²SCAN", "starting_structure": "a calculated one from the Open Quantum Materials Database"}, "values": {"filled_shells": {"La 5d": {"electrons_per_atom": 2.1, "centre_eV": -3.11, "lower_mark_eV": -5.4, "upper_mark_eV": -0.5}, "La 4f": {"electrons_per_atom": 0.2, "centre_eV": -2.62, "lower_mark_eV": -4.5, "upper_mark_eV": -0.6}, "Pd 4d": {"electrons_per_atom": 9.3, "centre_eV": -3.34, "lower_mark_eV": -4.9, "upper_mark_eV": -1.7}, "Cu 3d": {"electrons_per_atom": 9.7, "centre_eV": -2.94, "lower_mark_eV": -4.2, "upper_mark_eV": -1.9}}, "states_at_the_fermi_level_per_eV_per_atom": 0.23, "mean_states_per_eV_per_atom_in_ranges_from_the_fermi_level": {"−1.5 to 0 eV": 0.46, "−0.3 to 0 eV": 0.23, "0 to 0.3 eV": 0.35, "0 to 1.5 eV": 0.57}, "shares_at_the_fermi_level_percent": {"La 5d": 34, "Cu 3d": 14, "Pd 4d": 9, "La 4f": 2, "the rest": 41}, "states_at_the_fermi_level_per_eV_per_atom_of_its_element": {"La 5d": 0.47, "La 4f": 0.034, "Pd 4d": 0.063, "Cu 3d": 0.068}}, "ground_state": {"method": "r²SCAN", "program": "our DFT code", "energy_above_hull_meV_per_atom": 21, "magnetic_order": "none"}, "notes_on_the_results": {"notes": ["Within 1.5 eV of the Fermi level the density of states, per eV and atom and averaged over about 0.1 eV, is highest (1.20) at the lower end of that range. Within 1.5 eV of the Fermi level it is lowest (0.21) at −0.05 eV.", "The rest of the states lies in shells that aren't named, such as most elements' outer s, or in no orbital, as between the atoms. At the Fermi level it is so large that the named shells are a poor description. Most metals' empty p shells aren't projected on, so their neighbours' counts and shares take in part of that weight.", "The remaining notes are on the crystal's structure and ground state.", "The crystal lies 21 meV per atom above another structure of this formula, one built by analogy with a form of LaCu₃Al₂, in space group Cmmm."]}, "run_times": {"this_property": ["Our DFT code, r²SCAN single point with density of states (6 atoms, 8×8×8 k-mesh, 15×15×15 k-mesh for the density of states): 40 s on 4 vCPUs (Intel Xeon)."]}}